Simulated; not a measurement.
{"formula": "ZrMoAl", "space_group": "Imma", "property": "plasma frequency and Fermi velocity", "method": {"name": "r²SCAN", "program": "The DFT code and BoltzTraP2 26.3.1", "known_error": "In our tests on 28 metals, its plasma frequencies missed the measured ones by 13% in the median and were mostly too high, most of all in the magnets Fe and FeSn, at 1.7 and 2.6 times the measured."}, "notes": ["BoltzTraP2 interpolated the bands from 749 irreducible k-points. The sums over the Fermi surface are at 300 K, without spin–orbit coupling. The plasma frequency is Drude's, unscreened. All electrons are taken to have one mean free path λ, which isn't calculated. Correlations that make electrons heavier are left out."], "caution": "The crystal's structure or ground state is in some doubt; see the notes after the results.", "structure": {"cell": {"a": 5.252, "b": 5.39, "c": 7.584}, "sites": [["Zr", "4e", 0, 0.25, 0.6184], ["Mo", "4c", 0.25, 0.25, 0.25], ["Al", "4a", 0, 0, 0]], "relaxed_in": "r²SCAN", "starting_structure": "a calculated one from the Alexandria database"}, "values": {"plasma_frequency_eV": 4.23, "rms_fermi_velocity_1e5_m_per_s": 3.85, "resistivity_times_mean_free_path_1e-16_ohm_m2": 11.6, "lowest_plasma_frequency_eV": 4.02, "highest_plasma_frequency_eV": 4.38, "resistivity_times_mean_free_path_along_best_axis_1e-16_ohm_m2": 11.4, "resistivity_times_mean_free_path_along_worst_axis_1e-16_ohm_m2": 11.9}, "ground_state": {"method": "r²SCAN", "program": "dft", "energy_above_hull_meV_per_atom": 28, "magnetic_order": "none"}, "notes_on_the_results": {"notes": ["The plasma frequency is 4.38 eV along a, 4.29 along c and 4.02 along b, with a root mean square of 4.23. On their own k-mesh, these sums have 0.83 states per eV and atom at the Fermi level.", "The resistivity times λ is 11.4 × 10⁻¹⁶ Ω m² along b, 11.5 along c and 11.9 along a, with a harmonic mean of 11.6.", "The remaining notes are on the crystal's structure and ground state.", "Another structure of this formula, one from the Materials Project in space group Amm2, lies 6 meV per atom below the crystal."]}, "run_times": {"this_property": ["r²SCAN single point with band energies (6 atoms, 432 k-points, bands at 125 k-points): 13 s on 4 vCPUs (AMD EPYC).", "r²SCAN single point with band energies, 4 runs (6 atoms, 432 k-points): from 7 s (bands at 298 k-points) to 10 s (bands at 320 k-points) on 16 vCPUs (AMD EPYC), summing to 35 s.", "BoltzTraP2, band interpolation and Boltzmann transport, 3 runs (6 atoms): from 4 s (4 bands, 125 irreducible k-points) to 5 s (5 bands, 749 irreducible k-points) on 4 vCPUs (AMD EPYC), summing to 14 s.", "Together these used 11 vCPU-minutes."]}}